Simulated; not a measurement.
{"material": "amorphous SiO₂/largely crystalline HfO₂ with an oxide layer of Zr, at 3.6×10¹⁴ cations/cm²", "family": "thinner and thicker dipole layers between amorphous silica and largely crystalline hafnia", "design": {"dopant": "Zr", "codopant": null, "share": 50, "cations": 4}, "added_cations_1e14_per_cm2": {"Zr": 3.63}, "method": "Learned potentials made this structure. NEP89 quenched the two films, and PET-MAD relaxed them, and then, with every mass set to 25 u, melted the middle of the stack at 5000 K, held it at 3200 K for 4.5 ps, cooled it to 1400 K in 9 ps and then to 100 K, and relaxed it. r²SCAN at 500 eV (PAW, Γ point, dipole correction) then relaxed it for up to 12 steps, towards 0.12 eV/Å. Atoms tagged 0 stayed where the potentials put them, and those tagged 2 moved as one body. The undoped stacks' and crystalline oxides' values were calculated beforehand in the DFT code, with the same PAW files. A threshold shift is the vacuum step of a blank, which is the same stack with a layer of HfO₂, less this stack's. The blank's layer has as many cations as this one. What HSE06 adds to the blank is taken from a blank with eight. No cell was tested for whether bonds still join the silica to the hafnia.", "check_against_measurements": "At this dose the method failed its check. With La, Al and Y, mean shifts from the blank were 0.165 V off, where predicting no shift gives 0.166, though the three came out in the measured order. From the stack with no layer, which wasn't the check's zero, they were 0.05 V off. The measured values were interpolated or scaled from other doses, and the other elements and quantities are unchecked at this one. No measured shift was compared for Zr.", "limits": "There is no silicon channel, gate metal or fixed charge, and the layer was put at the interface by hand. The potentials have no explicit long-range electrostatics. PET-MAD's energies favour large dipoles more than r²SCAN's do, so it probably exaggerates differences between layers. The slab's free faces can set its gap. The melt's height is fixed by an assumed volume for each oxide, which the added thickness mostly repeats.", "note": "This is one small glass. Its step scatters from glass to glass by 0.6 to 1.2 V, depending on the layer, so only the mean of many is a prediction. A state's shares are as the DFT code divides it among the atoms, and another division would give other shares.", "zero_of_the_shifts": "The blank only adds HfO₂ to HfO₂, which should shift nothing, yet its vacuum step lies 0.21 ± 0.05 V from that of the stack with no layer, for an unknown cause. So the zero of these shifts is unsure by about that much, and those from the blank were mostly more negative than the measured ones. This layer's mean shift is negative from the blank and positive from the stack with no layer, so the calculation doesn't show which way it moves a threshold.", "threshold_shift_of_all_cells_V": {"mean": -0.005, "standard_error": 0.066, "cells": 126, "mean_from_the_stack_with_no_layer": 0.207}, "r2SCAN": {"vacuum_step_hafnia_less_silica_eV": -1.708, "slab_gap_eV": 4.476, "highest_filled_state_shares": {"Si": 0.0, "O": 0.94, "Hf": 0.03, "Zr": 0.02}, "lowest_empty_state_shares": {"Si": 0.0, "O": 0.4, "Hf": 0.59, "Zr": 0.01}, "threshold_shift_V": 0.268, "largest_force_left_eV_per_angstrom": 0.077, "dopants": {"Zr": {"effective_coordination_number": 4.44, "oxygen_bond_angstrom": 2.044, "share_of_its_oxygens_on_Si": 0.56, "share_of_its_oxygens_on_Hf": 0.44}}, "Si_O_Si_bridges": 45, "oxygens_on_one_Si": 7, "O_O_bonds": 0}, "structure_from_the_learned_potentials": {"cell_angstrom": [10.5, 10.5, 28.0], "elements": "Si Si Si O O Si O Si O O O O O Si O Si O Si O O O Si O O Si O O O O O Si Si Si O Si Si O Si O O O O Si O Si O O O O O Si Si O O O Si Si O O O Si O O Si O O O O O O O O O O Hf O Hf Hf Hf O O Hf O O O O O O Hf Hf O Hf Hf O O Hf Hf O O Hf Hf Hf O O O Hf O Hf O Hf Hf O O O O O Hf O O Hf O O O O O O O O O O Hf O O O O O Hf O O Hf O O O Hf Zr Zr O O Zr Zr O O O O O O", "tags": "011111111000010101011101111100100011001111100111110000000001000010010111211122221121122112212122121221212111221211121122111121211211222121222221111111111111", "positions_angstrom": [[6.223, 4.49, 6.583], [6.446, 4.157, 9.724], [8.761, 2.346, 10.496], [3.449, 4.089, 12.67], [9.379, 5.694, 12.721], [1.466, 5.684, 10.527], [0.862, 5.173, 9.144], [0.185, 4.814, 13.19], [0.983, 4.773, 11.761], [4.187, 0.811, 5.933], [7.568, 8.087, 6.034], [6.368, 3.982, 8.111], [7.666, 4.291, 5.835], [5.586, 7.496, 12.536], [9.73, 7.758, 7.515], [3.318, 0.339, 11.589], [4.166, 2.169, 8.127], [6.29, 0.13, 12.516], [9.373, 4.705, 7.77], [6.889, 0.086, 10.932], [1.9, 1.032, 12.134], [0.29, 0.596, 12.214], [4.89, 8.663, 6.388], [3.032, 8.731, 17.15], [8.536, 7.013, 12.388], [6.825, 5.697, 9.917], [10.03, 3.426, 13.773], [8.264, 7.489, 10.826], [3.679, 10.112, 8.226], [10.27, 10.38, 7.243], [7.461, 0.142, 9.379], [9.988, 9.17, 8.257], [6.169, 7.696, 6.843], [6.127, 0.39, 8.408], [6.84, 7.296, 9.961], [4.068, 4.786, 11.361], [9.416, 6.224, 5.486], [9.2, 7.764, 5.981], [9.856, 3.442, 10.161], [3.046, 5.462, 10.327], [4.649, 8.534, 19.047], [1.193, 7.267, 10.816], [1.344, 8.845, 10.483], [8.571, 9.499, 8.934], [10.389, 3.931, 8.782], [5.689, 7.912, 10.932], [8.419, 1.436, 9.218], [7.404, 3.216, 10.667], [2.802, 9.38, 11.005], [6.353, 9.072, 13.079], [9.216, 4.729, 6.139], [3.746, 9.859, 6.606], [6.428, 7.874, 8.467], [5.076, 3.48, 5.978], [2.205, 9.547, 6.066], [0.645, 10.102, 5.91], [0.906, 2.618, 6.24], [0.977, 9.071, 8.877], [0.717, 1.18, 5.438], [5.044, 3.899, 10.472], [3.995, 2.358, 6.507], [5.842, 6.102, 6.545], [2.51, 2.918, 6.114], [4.596, 0.791, 8.889], [4.048, 1.087, 10.355], [0.59, 2.769, 7.86], [10.373, 3.712, 5.564], [0.258, 9.697, 11.364], [10.183, 8.895, 5.215], [7.016, 6.74, 13.004], [4.617, 0.316, 12.589], [10.205, 0.473, 13.742], [9.775, 4.66, 20.963], [8.113, 0.825, 19.063], [8.19, 4.999, 16.911], [2.688, 6.089, 17.142], [1.026, 0.525, 21.256], [6.275, 8.434, 22.353], [2.771, 3.187, 22.355], [6.275, 9.908, 20.964], [4.495, 0.783, 19.192], [9.698, 2.25, 18.44], [6.274, 1.935, 20.77], [6.052, 8.589, 16.892], [4.448, 6.008, 19.105], [4.523, 1.89, 22.728], [1.024, 1.896, 22.728], [7.934, 8.574, 18.706], [6.318, 2.114, 18.714], [9.774, 3.189, 22.356], [2.776, 9.91, 20.97], [9.759, 7.52, 18.64], [6.271, 3.186, 22.355], [7.694, 3.607, 15.491], [1.025, 7.144, 22.729], [9.778, 8.438, 22.357], [4.562, 9.969, 17.64], [2.775, 1.938, 20.77], [9.924, 3.698, 16.983], [4.524, 0.524, 21.255], [4.522, 5.772, 21.249], [7.945, 10.086, 17.319], [6.278, 7.184, 20.766], [4.668, 3.22, 18.494], [8.02, 1.891, 22.727], [1.343, 9.852, 17.249], [8.101, 6.085, 19.049], [2.689, 2.159, 18.586], [8.025, 7.141, 22.722], [1.024, 5.777, 21.253], [6.305, 7.227, 18.65], [1.02, 4.338, 22.782], [6.203, 5.644, 17.327], [0.931, 3.328, 18.986], [1.329, 5.458, 14.197], [4.523, 4.332, 22.776], [1.014, 4.812, 17.571], [1.063, 6.054, 19.178], [9.78, 1.94, 20.772], [2.775, 8.436, 22.355], [9.565, 1.504, 11.615], [6.197, 0.746, 17.205], [1.092, 8.54, 18.806], [0.872, 0.842, 18.752], [8.023, 4.333, 22.778], [7.837, 3.352, 18.393], [9.777, 9.91, 20.969], [9.966, 6.206, 17.156], [7.892, 9.602, 15.32], [6.274, 4.657, 20.963], [2.834, 7.403, 18.699], [2.936, 0.737, 17.159], [4.526, 7.139, 22.722], [2.773, 7.187, 20.768], [9.785, 7.19, 20.769], [9.817, 9.111, 17.064], [8.023, 5.772, 21.251], [7.917, 6.631, 15.65], [2.771, 4.66, 20.967], [8.024, 0.522, 21.255], [4.527, 9.58, 22.78], [8.023, 9.582, 22.781], [1.027, 9.586, 22.785], [4.3, 4.826, 17.294], [9.882, 9.242, 14.782], [8.638, 2.196, 14.622], [9.142, 1.211, 16.563], [4.442, 4.806, 15.319], [3.408, 5.621, 13.979], [6.701, 7.948, 15.021], [4.638, 6.1, 12.196], [1.22, 9.362, 15.329], [9.243, 8.154, 13.283], [2.6, 3.558, 17.123], [7.169, 1.176, 13.409], [4.782, 7.477, 14.053]]}, "structure_after_r2SCAN": {"cell_angstrom": [10.5, 10.5, 28.0], "elements": "Si Si Si O O Si O Si O O O O O Si O Si O Si O O O Si O O Si O O O O O Si Si Si O Si Si O Si O O O O Si O Si O O O O O Si Si O O O Si Si O O O Si O O Si O O O O O O O O O O Hf O Hf Hf Hf O O Hf O O O O O O Hf Hf O Hf Hf O O Hf Hf O O Hf Hf Hf O O O Hf O Hf O Hf Hf O O O O O Hf O O Hf O O O O O O O O O O Hf O O O O O Hf O O Hf O O O Hf Zr Zr O O Zr Zr O O O O O O", "tags": "011111111000010101011101111100100011001111100111110000000001000010010111211122221121122112212122121221212111221211121122111121211211222121222221111111111111", "positions_angstrom": [[6.223, 4.49, 6.583], [6.389, 4.115, 9.72], [8.731, 2.359, 10.476], [3.38, 4.048, 12.604], [9.376, 5.595, 12.639], [1.487, 5.698, 10.489], [0.896, 5.149, 9.114], [0.206, 4.745, 13.121], [1.014, 4.763, 11.705], [4.187, 0.811, 5.933], [7.568, 8.087, 6.034], [6.368, 3.982, 8.111], [7.666, 4.291, 5.835], [5.58, 7.415, 12.476], [9.73, 7.758, 7.515], [3.32, 0.306, 11.582], [4.166, 2.169, 8.127], [6.283, 0.062, 12.472], [9.373, 4.705, 7.77], [6.88, 0.039, 10.903], [1.905, 1.025, 12.096], [0.296, 0.601, 12.154], [4.89, 8.663, 6.388], [3.15, 8.626, 16.902], [8.555, 6.918, 12.275], [6.698, 5.66, 9.945], [10.071, 3.337, 13.645], [8.253, 7.406, 10.73], [3.679, 10.112, 8.226], [10.27, 10.38, 7.243], [7.461, 0.136, 9.363], [9.988, 9.17, 8.257], [6.169, 7.696, 6.843], [6.127, 0.39, 8.408], [6.795, 7.252, 9.932], [4.043, 4.734, 11.313], [9.416, 6.224, 5.486], [9.2, 7.764, 5.981], [9.792, 3.492, 10.151], [3.073, 5.525, 10.308], [4.744, 8.436, 18.822], [1.16, 7.262, 10.803], [1.344, 8.834, 10.469], [8.571, 9.499, 8.934], [10.389, 3.931, 8.782], [5.645, 7.876, 10.898], [8.403, 1.445, 9.202], [7.353, 3.189, 10.672], [2.8, 9.348, 11.01], [6.358, 9.004, 13.019], [9.216, 4.729, 6.139], [3.746, 9.859, 6.606], [6.428, 7.874, 8.467], [5.076, 3.48, 5.978], [2.205, 9.547, 6.066], [0.645, 10.102, 5.91], [0.906, 2.618, 6.24], [0.977, 9.071, 8.877], [0.717, 1.18, 5.438], [4.97, 3.804, 10.415], [3.995, 2.358, 6.507], [5.842, 6.102, 6.545], [2.51, 2.918, 6.114], [4.596, 0.791, 8.889], [4.051, 1.062, 10.358], [0.59, 2.769, 7.86], [10.373, 3.712, 5.564], [0.253, 9.7, 11.324], [10.183, 8.895, 5.215], [7.039, 6.678, 12.915], [4.614, 0.254, 12.583], [10.204, 0.432, 13.67], [9.896, 4.559, 20.705], [8.223, 0.724, 18.844], [8.316, 4.917, 16.712], [2.846, 5.989, 16.817], [1.147, 0.424, 20.998], [6.396, 8.332, 22.095], [2.892, 3.086, 22.098], [6.396, 9.806, 20.706], [4.618, 0.687, 18.943], [9.818, 2.161, 18.209], [6.395, 1.834, 20.513], [6.164, 8.489, 16.725], [4.559, 5.9, 18.849], [4.644, 1.789, 22.47], [1.146, 1.794, 22.47], [8.059, 8.461, 18.499], [6.445, 2.016, 18.466], [9.896, 3.088, 22.098], [2.897, 9.809, 20.712], [9.89, 7.422, 18.39], [6.393, 3.084, 22.097], [7.732, 3.51, 15.356], [1.146, 7.042, 22.471], [9.899, 8.337, 22.099], [4.672, 9.869, 17.413], [2.896, 1.836, 20.512], [10.032, 3.597, 16.74], [4.645, 0.422, 20.997], [4.643, 5.67, 20.991], [8.062, 9.983, 17.135], [6.399, 7.082, 20.508], [4.794, 3.111, 18.248], [8.142, 1.789, 22.469], [1.472, 9.757, 17.013], [8.224, 5.975, 18.786], [2.81, 2.062, 18.33], [8.147, 7.039, 22.464], [1.145, 5.675, 20.995], [6.416, 7.132, 18.412], [1.142, 4.236, 22.524], [6.316, 5.562, 17.087], [1.064, 3.23, 18.706], [1.314, 5.351, 14.191], [4.644, 4.23, 22.519], [1.145, 4.705, 17.266], [1.226, 5.929, 18.9], [9.902, 1.838, 20.514], [2.896, 8.334, 22.097], [9.567, 1.51, 11.569], [6.32, 0.635, 16.978], [1.221, 8.428, 18.558], [0.996, 0.736, 18.52], [8.144, 4.232, 22.52], [7.965, 3.255, 18.194], [9.898, 9.809, 20.711], [10.11, 6.111, 16.92], [7.988, 9.501, 15.147], [6.395, 4.556, 20.705], [2.95, 7.282, 18.43], [3.055, 0.637, 16.923], [4.647, 7.037, 22.464], [2.894, 7.086, 20.511], [9.906, 7.088, 20.512], [9.934, 9.011, 16.853], [8.144, 5.671, 20.993], [8.073, 6.58, 15.488], [2.892, 4.558, 20.709], [8.145, 0.42, 20.998], [4.648, 9.479, 22.522], [8.144, 9.481, 22.523], [1.148, 9.484, 22.528], [4.441, 4.704, 17.052], [9.964, 9.132, 14.613], [8.677, 2.101, 14.478], [9.241, 1.11, 16.39], [4.611, 4.636, 15.093], [3.44, 5.548, 13.944], [6.8, 7.849, 14.873], [4.702, 5.978, 12.174], [1.325, 9.294, 15.092], [9.297, 8.077, 13.108], [2.737, 3.446, 16.862], [7.17, 1.103, 13.348], [4.8, 7.403, 13.993]]}, "run_times": ["melt and quench of 2 cells with the learned potential PET-MAD, 64 runs (156 atoms): 1,876 to 5,556 s each on 4 vCPUs (AMD EPYC, Intel Xeon).", "r²SCAN relaxation, 128 runs (156 atoms): 100 to 693 s each on 16 vCPUs (AMD EPYC, Intel Xeon).", "HSE06 single point, 4 runs (156 atoms): 367 to 879 s each on 16 vCPUs (AMD EPYC, Intel Xeon)."]}